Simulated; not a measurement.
{"formula": "VMoO5", "space_group": "P1", "property": "electric field gradients and quadrupole couplings", "method": {"name": "r²SCAN+U+rVV10 (U = 1 eV on V and 2.7 eV on Mo)", "program": "dft", "known_error": "In our tests on 74 crystals, none a known magnet or with a U, 83 quadrupole couplings lay typically 10% from the measured ones, but small ones can be far off, and in four salts with nearly degenerate d orbitals Fe's Mössbauer splittings were mostly 1.6 to 3 times too large."}, "notes": ["The gradients are for atoms at rest. Vzz is the tensor's principal value of largest size. A coupling is the size of eQVzz/h, for the isotope's tabulated quadrupole moment Q (Stone, IAEA, INDC(NDS)-0833, 2021). A site's number counts its element's sites in the structure's order.", "The gradients are those of the magnetic state, whose order, uneven filling of the orbitals or slight distortion can give a site a gradient or an asymmetry that the structure's symmetry forbids. Where it makes a site's atoms differ, the largest is given. An NQR line leaves out the hyperfine field of that order, which would split it.", "The remaining notes are on the crystal's structure and ground state.", "r²SCAN+U+rVV10 can choose the wrong magnetic order, or give one to a crystal that really has none.", "A U can give moments to a compound with one d electron that really has none, as it does the metal SrVO₃, and VO₂, whose ions really pair."], "caution": "Some of these results are doubtful; see the notes after them.", "values": {"sites": {"V1": {"Vzz_1e21_V_per_m2": 5.3, "asymmetry": 0.19, "Vzz_axis": "towards a neighbouring O", "isotope": "51V", "quadrupole_coupling_size_MHz": 6.66, "highest_NQR_line_MHz": 1.42}, "V2": {"Vzz_1e21_V_per_m2": 5.17, "asymmetry": 0.25, "Vzz_axis": "towards a neighbouring O", "isotope": "51V", "quadrupole_coupling_size_MHz": 6.5, "highest_NQR_line_MHz": 1.39}, "V3": {"Vzz_1e21_V_per_m2": 5.06, "asymmetry": 0.16, "Vzz_axis": "towards a neighbouring O", "isotope": "51V", "quadrupole_coupling_size_MHz": 6.36, "highest_NQR_line_MHz": 1.36}, "V4": {"Vzz_1e21_V_per_m2": 2.68, "asymmetry": 0.69, "Vzz_axis": "at 43° to its shortest bond (to O)", "isotope": "51V", "quadrupole_coupling_size_MHz": 3.37, "highest_NQR_line_MHz": 0.686}, "V5": {"Vzz_1e21_V_per_m2": 5.59, "asymmetry": 0.3, "Vzz_axis": "towards a neighbouring O", "isotope": "51V", "quadrupole_coupling_size_MHz": 7.03, "highest_NQR_line_MHz": 1.49}, "Mo1": {"Vzz_1e21_V_per_m2": 5.44, "asymmetry": 0.67, "isotope": "95Mo", "quadrupole_coupling_size_MHz": 2.89, "highest_NQR_line_MHz": 0.808}, "Mo2": {"Vzz_1e21_V_per_m2": 5.7, "asymmetry": 0.56, "isotope": "95Mo", "quadrupole_coupling_size_MHz": 3.03, "highest_NQR_line_MHz": 0.862}, "Mo3": {"Vzz_1e21_V_per_m2": 9.01, "asymmetry": 0.54, "isotope": "95Mo", "quadrupole_coupling_size_MHz": 4.79, "highest_NQR_line_MHz": 1.37}, "Mo4": {"Vzz_1e21_V_per_m2": -10.4, "asymmetry": 0.53, "isotope": "95Mo", "quadrupole_coupling_size_MHz": 5.55, "highest_NQR_line_MHz": 1.59}, "Mo5": {"Vzz_1e21_V_per_m2": 12.7, "asymmetry": 0.64, "isotope": "95Mo", "quadrupole_coupling_size_MHz": 6.75, "highest_NQR_line_MHz": 1.9}, "O1": {"Vzz_1e21_V_per_m2": -0.57, "asymmetry": 0.34, "isotope": "17O", "quadrupole_coupling_size_MHz": 0.355, "highest_NQR_line_MHz": 0.104}, "O2": {"Vzz_1e21_V_per_m2": 5.74, "asymmetry": 0.9, "isotope": "17O", "quadrupole_coupling_size_MHz": 3.55, "highest_NQR_line_MHz": 0.955}, "O3": {"Vzz_1e21_V_per_m2": -4.73, "asymmetry": 0.89, "isotope": "17O", "quadrupole_coupling_size_MHz": 2.93, "highest_NQR_line_MHz": 0.79}, "O4": {"Vzz_1e21_V_per_m2": 1.47, "asymmetry": 0.62, "isotope": "17O", "quadrupole_coupling_size_MHz": 0.91, "highest_NQR_line_MHz": 0.257}, "O5": {"Vzz_1e21_V_per_m2": -4.91, "asymmetry": 0.19, "isotope": "17O", "quadrupole_coupling_size_MHz": 3.04, "highest_NQR_line_MHz": 0.905}, "O6": {"Vzz_1e21_V_per_m2": -1.47, "asymmetry": 0.72, "isotope": "17O", "quadrupole_coupling_size_MHz": 0.908, "highest_NQR_line_MHz": 0.251}, "O7": {"Vzz_1e21_V_per_m2": -4.99, "asymmetry": 0.89, "isotope": "17O", "quadrupole_coupling_size_MHz": 3.09, "highest_NQR_line_MHz": 0.831}, "O8": {"Vzz_1e21_V_per_m2": -5.07, "asymmetry": 0.91, "isotope": "17O", "quadrupole_coupling_size_MHz": 3.14, "highest_NQR_line_MHz": 0.843}, "O9": {"Vzz_1e21_V_per_m2": 0.39, "asymmetry": 0.49, "isotope": "17O", "quadrupole_coupling_size_MHz": 0.238, "highest_NQR_line_MHz": 0.069}, "O10": {"Vzz_1e21_V_per_m2": -5.76, "asymmetry": 0.21, "isotope": "17O", "quadrupole_coupling_size_MHz": 3.57, "highest_NQR_line_MHz": 1.06}, "O11": {"Vzz_1e21_V_per_m2": -1.25, "asymmetry": 0.53, "isotope": "17O", "quadrupole_coupling_size_MHz": 0.772, "highest_NQR_line_MHz": 0.221}, "O12": {"Vzz_1e21_V_per_m2": -5.09, "asymmetry": 0.86, "isotope": "17O", "quadrupole_coupling_size_MHz": 3.15, "highest_NQR_line_MHz": 0.851}, "O13": {"Vzz_1e21_V_per_m2": -5.42, "asymmetry": 0.6, "isotope": "17O", "quadrupole_coupling_size_MHz": 3.36, "highest_NQR_line_MHz": 0.949}, "O14": {"Vzz_1e21_V_per_m2": -1.46, "asymmetry": 0.32, "isotope": "17O", "quadrupole_coupling_size_MHz": 0.904, "highest_NQR_line_MHz": 0.266}, "O15": {"Vzz_1e21_V_per_m2": -5.16, "asymmetry": 0.26, "isotope": "17O", "quadrupole_coupling_size_MHz": 3.19, "highest_NQR_line_MHz": 0.946}, "O16": {"Vzz_1e21_V_per_m2": 2.35, "asymmetry": 0.81, "isotope": "17O", "quadrupole_coupling_size_MHz": 1.46, "highest_NQR_line_MHz": 0.397}, "O17": {"Vzz_1e21_V_per_m2": 5.89, "asymmetry": 0.66, "isotope": "17O", "quadrupole_coupling_size_MHz": 3.64, "highest_NQR_line_MHz": 1.02}, "O18": {"Vzz_1e21_V_per_m2": -1.69, "asymmetry": 0.66, "isotope": "17O", "quadrupole_coupling_size_MHz": 1.05, "highest_NQR_line_MHz": 0.293}, "O19": {"Vzz_1e21_V_per_m2": 6.19, "asymmetry": 0.83, "isotope": "17O", "quadrupole_coupling_size_MHz": 3.83, "highest_NQR_line_MHz": 1.04}, "O20": {"Vzz_1e21_V_per_m2": -6.33, "asymmetry": 0.19, "isotope": "17O", "quadrupole_coupling_size_MHz": 3.92, "highest_NQR_line_MHz": 1.17}, "O21": {"Vzz_1e21_V_per_m2": 0.82, "asymmetry": 0.29, "isotope": "17O", "quadrupole_coupling_size_MHz": 0.511, "highest_NQR_line_MHz": 0.151}, "O22": {"Vzz_1e21_V_per_m2": -4.97, "asymmetry": 0.37, "isotope": "17O", "quadrupole_coupling_size_MHz": 3.07, "highest_NQR_line_MHz": 0.899}, "O23": {"Vzz_1e21_V_per_m2": -5.51, "asymmetry": 0.42, "isotope": "17O", "quadrupole_coupling_size_MHz": 3.41, "highest_NQR_line_MHz": 0.99}, "O24": {"Vzz_1e21_V_per_m2": 1.12, "asymmetry": 0.67, "isotope": "17O", "quadrupole_coupling_size_MHz": 0.691, "highest_NQR_line_MHz": 0.193}, "O25": {"Vzz_1e21_V_per_m2": -6.34, "asymmetry": 0.33, "isotope": "17O", "quadrupole_coupling_size_MHz": 3.93, "highest_NQR_line_MHz": 1.15}}}, "structure": {"cell": {"a": 5.457, "b": 6.304, "c": 13.696, "alpha": 77.04, "beta": 91.87, "gamma": 77.76}, "sites": [["V", "1a", 0, 0, 0], ["V", "1a", 0.0585, 0.7925, 0.5796], ["V", "1a", 0.2034, 0.6016, 0.3926], ["V", "1a", 0.594, 0.7886, 0.1953], ["V", "1a", 0.6567, 0.5965, 0.7727], ["Mo", "1a", 0.2311, 0.4304, 0.9702], ["Mo", "1a", 0.4255, 0.1662, 0.8017], ["Mo", "1a", 0.4367, 0.0167, 0.3784], ["Mo", "1a", 0.8273, 0.3785, 0.5948], ["Mo", "1a", 0.829, 0.2137, 0.1743], ["O", "1a", -0.0399, 0.6733, 0.3143], ["O", "1a", -0.0046, 0.2795, 0.0449], ["O", "1a", 0.0619, 0.5193, 0.524], ["O", "1a", 0.0805, 0.1408, 0.2597], ["O", "1a", 0.1226, 0.7013, 0.9865], ["O", "1a", 0.1715, 0.2612, 0.7154], ["O", "1a", 0.2028, 0.8707, 0.4487], ["O", "1a", 0.2583, 0.1243, 0.9211], ["O", "1a", 0.3023, 0.7205, 0.659], ["O", "1a", 0.3297, 0.2966, 0.3873], ["O", "1a", 0.3504, 0.8805, 0.1153], ["O", "1a", 0.3985, 0.4695, 0.8514], ["O", "1a", 0.4488, 0.7385, 0.3175], ["O", "1a", 0.4853, 0.3333, 0.0574], ["O", "1a", 0.5367, 0.8945, 0.7865], ["O", "1a", 0.5683, 0.4661, 0.5122], ["O", "1a", 0.5817, 0.0783, 0.2504], ["O", "1a", 0.6976, 0.9258, 0.4604], ["O", "1a", 0.6606, 0.3191, 0.7248], ["O", "1a", 0.7045, 0.5194, 0.1824], ["O", "1a", 0.7634, 0.0723, 0.9158], ["O", "1a", 0.813, 0.6555, 0.6516], ["O", "1a", 0.8336, 0.939, 0.1235], ["O", "1a", 0.8939, 0.5233, 0.8572], ["O", "1a", 0.9338, 0.095, 0.5886]], "relaxed_in": "r²SCAN+U+rVV10 (U = 1 eV on V and 2.7 eV on Mo)", "starting_structure": "a calculated one from the Materials Project"}, "ground_state": {"method": "r²SCAN+U+rVV10", "program": "dft", "energy_above_hull_meV_per_atom": 32, "magnetic_order": "ferromagnetic"}, "notes_on_the_results": {"notes": ["By Löwdin's projections, V1's d orbitals hold 3.21 electrons, and dxy + dx²−y² − (dxz + dyz)/2 − dz² is +0.32, with z along the axis of Vzz; V2's d orbitals hold 3.23 electrons, and dxy + dx²−y² − (dxz + dyz)/2 − dz² is +0.26, with z along the axis of Vzz; V5's d orbitals hold 3.22 electrons, and dxy + dx²−y² − (dxz + dyz)/2 − dz² is +0.32, with z along the axis of Vzz. These counts move charge from anions to cations, so they compare only between sites with like neighbours, and to about 0.03 electron. A positive imbalance makes Vzz more positive, but uneven p orbitals, which aren't counted, often outweigh it.", "Where the asymmetry is near 1, Vzz's sign and axis say little.", "The remaining notes are on the crystal's structure and ground state.", "The crystal's strongest bonds, judged by their lengths, formed layers before its relaxation, and now form a three-dimensional network.", "The crystal lies 32 meV per atom above another structure of this formula, one from our own calculations in space group P4/n.", "Another structure of this formula, one from the Materials Project in space group P4/n, lies 11 meV per atom below the crystal.", "The electrons with a U may settle in several states, and this is the lowest that a search found in this cell.", "The gap in r²SCAN+U+rVV10 may be too narrow, but a U on Mo or W can also open a gap in a crystal that is really a metal."]}, "run_times": {"this_property": ["r²SCAN+U+rVV10 single point with electric field gradients (35 atoms, 96 k-points, spin-polarised): 2.1 min on 16 vCPUs (AMD EPYC).", "r²SCAN+U+rVV10 single point (35 atoms, 96 k-points, spin-polarised): 4.2 min on 16 vCPUs (AMD EPYC).", "Together these used 1.7 vCPU-hours."]}}